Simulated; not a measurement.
{"formula": "CaBi4S7", "space_group": "Cm", "property": "effective masses", "method": {"name": "r²SCAN+rVV10 without spin–orbit coupling or phonons, as the bare bands' conductivity masses, averaged over each edge's carriers at 300 K", "program": "The DFT code and BoltzTraP2 26.3.1"}, "notes": ["A carrier's mass is the harmonic mean over directions.", "The distance to the next band is the least at one k-point, among the states within 0.1 eV of the edge.", "A density-of-states mass gives the effective density of states at 300 K, and can lie under the conductivity mass where a band isn't parabolic.", "Spin–orbit coupling on its heavy atoms can change the masses markedly.", "Coordinates of k are in the reciprocal axes of the conventional cell.", "The remaining notes are on the crystal's structure and ground state.", "Without spin–orbit coupling, the gap in r²SCAN+rVV10 of a compound of Pb, Bi or Po can be far wider than the real one, as it is in PbTe and Bi₂Te₃.", "With spin–orbit coupling a gap in r²SCAN+rVV10 is usually too narrow, so it needn't be nearer the real one than the gap without."], "caution": "Some of these results are doubtful; see the notes after them.", "values": {"electron_mass_mₑ": 0.3, "electron_masses_by_direction_mₑ": {"along b": 0.16, "along a": 0.27, "normal to the ab plane": 48}, "electron_density_of_states_mass_mₑ": 0.79, "effective_density_of_conduction_states_at_300_K_per_cm3": 1.8e+19, "conduction_bottom_at": "zone-boundary point k = (1, 0, 0)", "distance_to_the_next_conduction_band_eV": 0.37, "hole_mass_mₑ": 0.61, "hole_masses_by_direction_mₑ": {"at 5° from a": 0.52, "along b": 0.59, "at 5° from the normal to the ab plane": 0.79}, "hole_density_of_states_mass_mₑ": 0.55, "effective_density_of_valence_states_at_300_K_per_cm3": 1e+19, "valence_top_at": "zone-boundary point k = (1, 0, −0.5)", "distance_to_the_next_valence_band_eV": 0.46}, "structure": {"cell": {"a": 13.419, "b": 3.987, "c": 11.855, "beta": 104.1}, "sites": [["Ca", "2a", 0, 0, 0], ["Bi", "2a", 0.1259, 0, 0.4453], ["Bi", "2a", 0.2505, 0, 0.8616], ["Bi", "2a", 0.425, 0, 0.5844], ["Bi", "2a", 0.767, 0, 0.1867], ["S", "2a", 0.0703, 0, 0.656], ["S", "2a", 0.1399, 0, 0.2152], ["S", "2a", 0.3804, 0, 0.072], ["S", "2a", 0.4801, 0, 0.3836], ["S", "2a", 0.6421, 0, 0.9705], ["S", "2a", 0.7868, 0, 0.4591], ["S", "2a", 0.8569, 0, 0.7868]], "relaxed_in": "r²SCAN+rVV10", "starting_structure": "a calculated one from the Alexandria database"}, "ground_state": {"method": "r²SCAN+rVV10", "program": "dft", "energy_above_hull_meV_per_atom": 24, "magnetic_order": "none"}, "notes_on_the_results": {"notes": ["The conduction band comes within 0.02 eV of its bottom at the zone-boundary point k = (1, 0, −0.5) too."], "on_the_method": {"known_error": "Spin–orbit coupling takes much of this crystal's gap, so these masses can be far off, which our tests don't cover."}}, "run_times": {"this_property": ["r²SCAN+rVV10 single point with band energies, 6 runs (12 atoms, 36 k-points): from 11 s (bands at 56 k-points) to 32 s (bands at 320 k-points) on 16 vCPUs (AMD EPYC), summing to 2.4 min.", "r²SCAN+rVV10 single point with band energies (12 atoms, 36 k-points, bands at 1 k-point): 11 s on 4 vCPUs (AMD EPYC).", "BoltzTraP2, band interpolation and Boltzmann transport (12 atoms, 4 bands, 720 irreducible k-points): 37 s on 4 vCPUs (AMD EPYC).", "Together these used 42 vCPU-minutes."]}}